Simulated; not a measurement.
{"formula": "PdRhTe", "space_group": "P2_1/m", "property": "band gap", "method": {"name": "HSE06, without phonons or spin–orbit coupling", "program": "dft", "known_error": "In our tests HSE06 closed several narrow gaps, of up to 0.3 eV, and an optical one of 0.75 eV. A zero can also be false where the real crystal has a lower symmetry."}, "notes": ["The calculation keeps the crystal's symmetry, so it could miss a gap that needs orbitals or charges to order, or atoms to pair."], "values": {"band_gap_eV": 0.0, "band_gap_with_spin_orbit_eV": null}, "structure": {"cell": {"a": 4.277, "b": 4.062, "c": 6.231, "beta": 99.37}, "sites": [["Pd", "2e", 0.1539, 0.25, 0.1636], ["Rh", "2e", 0.7386, 0.25, 0.4985], ["Te", "2e", 0.2901, 0.25, 0.7626]], "relaxed_in": "r²SCAN", "starting_structure": "a calculated one from the Alexandria database"}, "ground_state": {"method": "r²SCAN", "program": "dft", "energy_above_hull_meV_per_atom": 43, "band_gap_eV": 0.0, "band_gap_with_spin_orbit_eV": 0.0, "magnetic_order": "none"}, "notes_on_the_results": {"notes": ["HSE06 with spin–orbit coupling wasn't run, since so plain a metal would have no gap with it either."]}, "run_times": {"this_property": ["HSE06 single point with band energies (6 atoms, 168 k-points, bands at 7 k-points): 42 s on 16 vCPUs (Intel Xeon).", "HSE06 single point (6 atoms, 168 k-points): 17 s on 16 vCPUs (Intel Xeon).", "Together these used 16 vCPU-minutes."]}}